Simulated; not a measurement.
{"formula": "FeCo5Pt6", "space_group": "Immm", "property": "orbital make-up of the electronic states", "method": {"name": "r²SCAN, with Löwdin's projections of the states", "program": "our DFT code", "known_error": "In our tests on 61 crystals, our DFT code and VASP agreed within 0.05 eV on a centre and 1 point on a share nine times in ten, but another choice of orbitals often changes a share by 10 to 60% of itself, and typically moves a centre by 0.1 eV, or by 0.3 for an early metal's d and 0.7 for a metal's p."}, "notes": ["Our DFT code projects the states on free atoms' orbitals, made orthogonal by Löwdin's method, and our own script averages over energy, so counts and shares are approximate.", "A shell's centre is the mean energy of the middle 80% of its filled states, over all its element's atoms, and its marks are the means around their 10% and 90% points. Its count includes its share of the bonds, so a formally empty shell has one too.", "Energies are from the Fermi level, and states are counted down to −12 eV. A shell may have gaps between its marks, so its centre is a mean and needn't be a level. Weight in a distant band can pull a mark far out, and the centre too.", "Densities of states are of both spins, and are converged to about 5%, except beside narrow peaks and in dips. Those at the Fermi level are averaged over about 0.1 eV, so beside a steep edge they take in its tail.", "The rest of the states lies in shells that aren't named, such as most elements' outer s, or in no orbital, as between the atoms. Most metals' empty p shells aren't projected on, so their neighbours' counts and shares take in part of that weight.", "These states are calculated without spin–orbit coupling, which would split Pt 5d.", "The remaining notes are on the crystal's structure and ground state.", "r²SCAN puts the magnetic metals Cr, Fe and Co too low in energy beside many of their compounds, so one that has been made can seem unstable, most of all where that element is among its competing phases.", "r²SCAN can give a metal moments that are too large, or that the real one lacks, and can choose the wrong order."], "structure": {"cell": {"a": 3.762, "b": 7.461, "c": 11.526}, "sites": [["Fe", "2a", 0, 0, 0], ["Co", "2d", 0.5, 0, 0.5], ["Co", "4i", 0, 0, 0.3344], ["Co", "4j", 0.5, 0, 0.1689], ["Pt", "4h", 0, 0.2497, 0.5], ["Pt", "8l", 0, 0.2497, 0.1667]], "relaxed_in": "r²SCAN", "starting_structure": "a calculated one from the Alexandria database"}, "values": {"filled_shells": {"Fe 3d": {"electrons_per_atom": 6.5, "centre_eV": -3.67, "lower_mark_eV": -5.9, "upper_mark_eV": -1.1}, "Co 3d": {"electrons_per_atom": 7.6, "centre_eV": -2.73, "lower_mark_eV": -5.1, "upper_mark_eV": -0.7}, "Pt 5d": {"electrons_per_atom": 9.0, "centre_eV": -3.79, "lower_mark_eV": -6.2, "upper_mark_eV": -1.3}}, "states_at_the_fermi_level_per_eV_per_atom": 0.71, "mean_states_per_eV_per_atom_in_ranges_from_the_fermi_level": {"−1.5 to 0 eV": 1.12, "−0.3 to 0 eV": 0.78, "0 to 0.3 eV": 0.63, "0 to 1.5 eV": 0.91}, "shares_at_the_fermi_level_percent": {"Co 3d": 60, "Pt 5d": 20, "Fe 3d": 6, "the rest": 14}, "states_at_the_fermi_level_per_eV_per_atom_of_its_element": {"Fe 3d": 0.48, "Co 3d": 1.04, "Pt 5d": 0.29}}, "ground_state": {"method": "r²SCAN", "program": "our DFT code", "energy_above_hull_meV_per_atom": 11, "magnetic_order": "ferromagnetic"}, "notes_on_the_results": {"notes": ["Within 1.5 eV of the Fermi level the density of states, per eV and atom and averaged over about 0.1 eV, is highest (1.70) at −1.25 eV. Within 1.5 eV of the Fermi level it is lowest (0.61) at +0.20 eV."]}, "run_times": {"this_property": ["Our DFT code, r²SCAN single point with density of states (12 atoms, 11×11×11 k-mesh, 20×20×20 k-mesh for the density of states, spin-polarised): 6.3 min on 16 vCPUs (AMD EPYC)."]}}